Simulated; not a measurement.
{"formula": "AgMg2InSe4", "space_group": "I-42m", "property": "point defect", "of": {"defect": "F on Se's site"}, "method": {"name": "HSE06 supercell at one k-point, with the atoms held where r²SCAN+rVV10 left them after a search in PBEsol, and corrected for its size", "program": "VASP 6.6.1, with our DFT code for the band gap and the permittivities, and pydefect 0.10.1 for the correction", "known_error": "Twenty donors' levels were 0.13 eV from measured ones on average, but the eight deeper than 0.1 eV were 0.3 off and the worst 1.2."}, "notes": ["Charges from +1 to −1 were calculated, in a supercell of 48 atoms whose images lie 11.2 Å apart. There, at one mean-value k-point, away from Γ, VASP relaxed eleven defect structures with PBEsol, and then, with r²SCAN+rVV10, the best at each charge that the defect held. A relaxation stops, often at its first step in the second functional, once it is predicted to gain under 4 meV more in the first or 8 meV in the second, and that gain is counted. One that runs out of steps may have up to 50 meV left. The size correction (after Kumagai and Oba) uses a static permittivity of 8.0 to 8.3 by axis.", "Only the nearest neighbours are listed, so longer bonds may be left out.", "The remaining notes are on the crystal's structure and ground state.", "r²SCAN+rVV10 puts Cu's and Ag's filled d levels too high, so such a compound's gap is typically 0.6 to 1.1 eV too narrow, and can close."], "caution": "Some of these results are doubtful; see the notes after them.", "values": {"host_band_gap_eV": 2.21, "stable_charges": null, "transition_levels": [{"charges": "+1/-1", "above_valence_band_eV": null, "below_conduction_band_eV": null}]}, "structure": {"cell": {"a": 6.051, "c": 11.708}, "sites": [["Ag", "2a", 0, 0, 0], ["Mg", "4d", 0, 0.5, 0.25], ["In", "2b", 0, 0, 0.5], ["Se", "8i", 0.2457, 0.2457, 0.371]], "relaxed_in": "r²SCAN+rVV10", "starting_structure": "a calculated one from the Alexandria database"}, "ground_state": {"method": "r²SCAN+rVV10", "program": "our DFT code", "energy_above_hull_meV_per_atom": 17, "magnetic_order": "none"}, "notes_on_the_results": {"notes": ["VASP then ran HSE06 on four of the defect's structures and on the perfect cell, with the atoms held. Those are the states that were stable in r²SCAN or might become so, and the hybrid hasn't tested any other charge. The valence-band top is the perfect cell's highest level, moved by r²SCAN's step from its k-point to the true top, and the gap of 2.2 eV is HSE06's by our DFT code.", "As the Fermi level rises through the gap, the defect's charge seems to go from +1 to −1. (+1/−1) isn't settled: at a charge of 0, the study in r²SCAN, with self-interaction taken out, traps its electron, and the hybrid binds it less than that study does, and by under 0.6 eV if at all, on a structure from that study. Whatever that state's energy, the charges +1 and −1 cross 1.62 eV above the valence-band top and 0.59 eV below the conduction-band bottom, so the donor level is at least that deep. The charge of −1 may not be stable at all, since the state at a charge of 0 may lie lower.", "Counting from the valence-band top, the study from r²SCAN+rVV10's energies, in the same gap, has (+1/0) at 1.34 eV; (0/−1) unsettled at 1.51 eV. That study's energy at a charge of 0 isn't plain r²SCAN's, whose self-interaction tends to spread a carrier. The trapped electron's energy is taken from its orbital, as calculated in the same structure without that carrier. Not all of that study's levels are settled.", "At a charge of +1, it has 2 Mg at 1.92 Å, where Se had 2 Mg at 2.57 Å, 1 In at 2.59 Å and 1 Ag at 2.65 Å (of which 1 Ag is now 3.93 Å away and 1 In is now 3.75 Å away), and lies 0.8 Å off the site. At a charge of −1, it has 2 Mg at 1.90 Å, where Se had 2 Mg at 2.57 Å, 1 In at 2.59 Å and 1 Ag at 2.65 Å (of which 1 Ag is now 3.25 Å away and 1 In is now 3.22 Å away), and lies 1.4 Å off the site, and one In atom has moved 0.8 Å towards the defect's site.", "With self-interaction taken out, the study in r²SCAN traps an electron 0.87 eV from the conduction-band bottom, at a charge of 0. Methods can differ by half an eV or more on such a carrier, even on one structure.", "These further numbers aren't settled. A state at a charge of 0 isn't counted, since a carrier is bound less than in r²SCAN with its self-interaction taken out. If it is counted, then by HSE06's own states, at +1, 0 and −1, the metastable (+1/0) lies 0.52 eV below the conduction-band bottom."]}, "run_times": {"this_property": ["Our DFT code, r²SCAN single point, 2 runs (8 atoms): 8 s (75 k-points) and 13 s (200 k-points) on 4 vCPUs (AMD EPYC).", "Our DFT code, r²SCAN single point with band energies, 3 runs (8 atoms): from 8 s (75 k-points, bands at 3 k-points) to 15 s (75 k-points, bands at 49 k-points) on 4 vCPUs (AMD EPYC), summing to 34 s.", "Our DFT code, HSE06 single point (8 atoms, 75 k-points): 34 s on 16 vCPUs (AMD EPYC).", "Our DFT code, r²SCAN DFPT Γ-point phonons, permittivity and Born charges with their ground state (8 atoms, 75 k-points, further k-points of its own for the field's response): 42 s on 16 vCPUs (AMD EPYC).", "pydefect, finite-size charge corrections, 15 runs: 2 to 3 s each on 4 vCPUs (AMD EPYC), summing to 36 s.", "Its runs, timed or not, include those on the perfect crystal, and the semilocal search for the defect's structures."]}}